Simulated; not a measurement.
{"formula": "Na2Ni2ZrS4", "space_group": "P-1", "property": "Bader charges", "method": {"name": "r²SCAN, with Bader's analysis of the density", "program": "our DFT code", "known_error": "In our tests on over 100 crystals, our DFT code's and VASP's mean charges of an element differed by 0.01 e in the median, and by about 0.3 e at most, in perchlorates, where our DFT code's match a calculation with all the electrons."}, "notes": ["Sites are numbered by element in the order of the structure's list, and are given only where an element's atoms differ by 0.05 e or more.", "A Bader charge is not an oxidation state: in a salt it's usually smaller, and in an alloy it also counts how the atoms share the space.", "Our own script averages the atoms' charges, and gives any maximum of the density on a bond between two like atoms of a non-metal or metalloid to those atoms.", "The remaining notes are on the crystal's structure and ground state.", "r²SCAN's large moments can open a gap in a chalcogenide or pnictide of Fe, Co or Ni that is really a metal, as FeSe is, though a real gap may also be over twice as wide.", "r²SCAN can choose the wrong magnetic order, or give one to a crystal that really has none."], "caution": "The crystal's structure or ground state is in some doubt; see the notes after the results.", "values": {"mean_charges_e": {"Na": 0.87, "Ni": 0.42, "Zr": 2.1, "S": -1.17}, "charges_of_unlike_sites_e": {"S1": -1.1, "S2": -1.25}, "mean_basin_volumes_Å3": {"Na": 9.4, "Ni": 12.1, "Zr": 12.4, "S": 26.7}}, "structure": {"cell": {"a": 3.652, "b": 7.017, "c": 7.047, "alpha": 110.46, "beta": 91.24, "gamma": 104.84}, "sites": [["Na", "2i", 0.1347, 0.267, 0.5572], ["Ni", "2i", 0.3426, 0.6278, 0.0025], ["Zr", "1a", 0, 0, 0], ["S", "2i", 0.1925, 0.4081, 0.2], ["S", "2i", 0.488, 0.9651, 0.2445]], "relaxed_in": "r²SCAN", "starting_structure": "a calculated one from the Alexandria database"}, "ground_state": {"method": "r²SCAN", "program": "our DFT code", "energy_above_hull_meV_per_atom": 69, "magnetic_order": "antiferromagnetic"}, "notes_on_the_results": {"notes": ["The remaining notes are on the crystal's structure and ground state.", "The crystal's relaxation began in space group C2/m with 9 atoms in the primitive cell, and didn't keep that symmetry.", "Against the structure on which the magnetic orders were first compared, the lowest one's relaxation strains the crystal by up to 1.3% and shifts atoms by up to 0.11 Å."]}, "run_times": {"this_property": ["Our DFT code, r²SCAN single point with Bader charges (18 atoms, 384 k-points, spin-polarised): 2.5 min on 16 vCPUs (Intel Xeon)."]}}